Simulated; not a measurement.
{"formula": "MgCdZn2S4", "space_group": "I-42m", "property": "phonon spectrum", "method": {"name": "harmonic phonons by finite displacements in r²SCAN", "program": "The DFT code for the forces and phonopy 4.13 for the interpolation, with our own scripts for the force constants and sums", "known_error": "In our tests of r²SCAN on insulators without moments, the highest optical frequency at Γ, without any longitudinal shift, was typically 1.3% from the measured one (91 crystals) and the entropy at 298 K 1.2% (62), with nine in ten within about 6 and 4%, but one soft polar mode was 30% too low."}, "notes": ["The force constants are from frozen waves at 4 distinct wavevectors, on a superlattice that is at least 11 Å across.", "The LO–TO splitting is from Born charges and ε∞ found by perturbation theory with r²SCAN.", "The optical frequencies at Γ are without the shift of the longitudinal modes.", "The sums over the modes are given whether or not the crystal survives to each temperature, and leave out anharmonicity and thermal expansion.", "An instability between the calculated wavevectors could be missed, as could a weak one to a uniform strain.", "The Debye temperature is that of a Debye spectrum with the same mean frequency, and can lie far from the usual one, which rests on the sound waves.", "The dispersion's lines are in the reciprocal axes of the conventional cell, and run from Γ up to the wave that doubles the primitive cell. A point with * is interpolated, which is least sure for the lowest branches, and can make a real mode imaginary. At ζ = 0 the longitudinal modes have their shift for that direction.", "Wavevectors q are in the reciprocal axes of the conventional cell.", "The remaining notes are on the crystal's structure and ground state.", "The gap in r²SCAN is typically 20 to 30% too narrow, by our tests."], "values": {"has_imaginary_modes": false, "highest_frequency_cm-1": 401, "optical_frequencies_at_gamma_cm-1": [77, 77, 96, 98, 127, 127, 198, 198, 225, 267, 267, 278, 281, 287, 287, 290, 300, 310, 344, 344, 372], "highest_longitudinal_frequency_at_gamma_cm-1": 401, "frequencies_at_zone_boundary_cm-1": {"q = (1/2, 1/2, 0)": [56, 57, 59, 66, 71, 82, 108, 116, 162, 186, 205, 211, 261, 267, 269, 276, 284, 290, 307, 308, 316, 348, 350, 377], "q = (0, 0, 1)": [56, 56, 72, 72, 73, 91, 107, 107, 134, 171, 216, 216, 270, 270, 279, 279, 280, 300, 305, 305, 319, 347, 347, 398], "q = (1/2, 0, 1/2)": [59, 67, 70, 83, 96, 100, 115, 117, 136, 180, 200, 202, 265, 272, 279, 281, 287, 293, 294, 313, 316, 359, 359, 372]}, "dispersion_cm-1": {"(ζ, 0, 0)": {"ζ = 0": [0, 0, 0, 77, 77, 96, 98, 127, 128, 198, 201, 225, 267, 278, 281, 287, 287, 290, 300, 306, 310, 344, 372, 377], "ζ = 1/4*": [40, 45, 64, 79, 83, 95, 96, 123, 127, 195, 197, 219, 267, 278, 278, 284, 285, 292, 296, 309, 315, 350, 368, 374], "ζ = 1/2*": [60, 66, 67, 83, 96, 106, 107, 119, 132, 186, 190, 209, 268, 268, 280, 284, 285, 289, 296, 315, 316, 357, 366, 367], "ζ = 3/4*": [62, 63, 68, 85, 85, 96, 101, 111, 145, 174, 202, 213, 268, 272, 277, 281, 283, 295, 299, 309, 317, 350, 358, 386], "ζ = 1": [56, 56, 72, 72, 73, 91, 107, 107, 134, 171, 216, 216, 270, 270, 279, 279, 280, 300, 305, 305, 319, 347, 347, 398]}, "(ζ, ζ, 0)": {"ζ = 0": [0, 0, 0, 77, 77, 96, 98, 127, 128, 198, 201, 225, 267, 278, 281, 287, 287, 290, 300, 306, 310, 344, 372, 377], "ζ = 1/8*": [24, 34, 52, 76, 82, 95, 97, 123, 129, 196, 199, 222, 266, 275, 281, 282, 290, 290, 303, 303, 314, 345, 369, 377], "ζ = 1/4*": [42, 61, 73, 74, 91, 93, 105, 108, 130, 196, 196, 217, 263, 272, 277, 284, 284, 292, 302, 307, 316, 347, 366, 373], "ζ = 3/8*": [53, 62, 66, 70, 81, 89, 100, 118, 146, 192, 201, 213, 261, 271, 273, 274, 286, 289, 307, 308, 314, 348, 357, 375], "ζ = 1/2": [56, 57, 59, 66, 71, 82, 108, 116, 162, 186, 205, 211, 261, 267, 269, 276, 284, 290, 307, 308, 316, 348, 350, 377]}, "(0, 0, ζ)": {"ζ = 0": [0, 0, 0, 77, 77, 98, 98, 127, 127, 198, 198, 230, 267, 267, 281, 287, 287, 290, 300, 310, 316, 344, 344, 401], "ζ = 1/4*": [20, 20, 37, 76, 76, 97, 97, 124, 124, 201, 201, 224, 267, 267, 284, 286, 286, 288, 302, 311, 316, 345, 345, 400], "ζ = 1/2*": [39, 39, 66, 74, 74, 95, 99, 117, 117, 207, 208, 208, 268, 268, 283, 283, 284, 289, 304, 312, 316, 346, 346, 399], "ζ = 3/4*": [51, 51, 72, 72, 74, 92, 110, 110, 118, 186, 214, 214, 269, 269, 281, 281, 281, 295, 304, 308, 318, 347, 347, 398], "ζ = 1": [56, 56, 72, 72, 73, 91, 107, 107, 134, 171, 216, 216, 270, 270, 279, 279, 280, 300, 305, 305, 319, 347, 347, 398]}}, "density_of_states": {"bin_width_cm-1": 20, "percent_of_modes": [0, 1, 5, 10, 10, 7, 2, 2, 1, 7, 5, 0, 0, 14, 14, 10, 0, 6, 5, 1]}, "mean_frequency_cm-1": 212, "mean_frequency_by_element_cm-1": {"Mg": 268, "Cd": 103, "Zn": 143, "S": 259}, "debye_temperature_of_the_mean_frequency_K": 406, "widest_gap_cm-1": 31, "branch_groups": [{"branches": 12, "range_cm-1": [0, 230], "kinetic_energy_percent": {"Zn": 42, "S": 24, "Cd": 23, "Mg": 11}}, {"branches": 9, "range_cm-1": [261, 319], "kinetic_energy_percent": {"S": 85}}, {"branches": 3, "range_cm-1": [344, 401], "kinetic_energy_percent": {"Mg": 51, "S": 49}}], "zero_point_energy_meV_per_atom": 39.3, "vibrational_free_energy_meV_per_atom": {"50 K": 39, "100 K": 35, "200 K": 19, "298 K": -8, "600 K": -130, "1000 K": -351}, "vibrational_entropy_J_per_K_mol_atoms": {"50 K": 3.5, "100 K": 9.9, "200 K": 21.5, "298 K": 30.0, "600 K": 46.5, "1000 K": 59.0}, "isochoric_heat_capacity_J_per_K_mol_atoms": {"50 K": 6.2, "100 K": 12.9, "200 K": 20.1, "298 K": 22.5, "600 K": 24.3, "1000 K": 24.7}, "isochoric_specific_heat_at_298_K_J_per_g_K": 0.455, "mean_on_site_force_constant_N_per_m": {"Mg": 119, "Cd": 104, "Zn": 101, "S": 140}, "rms_displacement_along_one_axis_at_298_K_Å": {"Mg": 0.107, "Cd": 0.116, "Zn": 0.109, "S": 0.098}, "rms_displacement_along_one_axis_at_0_K_Å": {"Mg": 0.058, "Cd": 0.045, "Zn": 0.048, "S": 0.051}, "rms_displacement_by_axis_at_298_K_Å": {"Mg": {"c": 0.104, "perpendicular to c": 0.109}, "Cd": {"c": 0.114, "perpendicular to c": 0.117}, "Zn": {"c": 0.109, "perpendicular to c": 0.109}, "S": {"c": 0.097, "perpendicular to c": 0.099}}}, "structure": {"cell": {"a": 5.55, "c": 11.262}, "sites": [["Mg", "2a", 0, 0, 0], ["Cd", "2b", 0, 0, 0.5], ["Zn", "4d", 0, 0.5, 0.25], ["S", "8i", 0.2425, 0.2425, 0.1347]], "relaxed_in": "r²SCAN", "starting_structure": "a calculated one from the Alexandria database"}, "ground_state": {"method": "r²SCAN", "program": "dft", "energy_above_hull_meV_per_atom": 25, "magnetic_order": "none"}, "notes_on_the_results": {"notes": ["The zone's boundary is listed only where a wave doubles the cell. The softest mode there has 67% of its kinetic energy on Cd, 17% on S and 15% on Zn. Cd moves furthest."]}, "run_times": {"this_property": ["r²SCAN single point, 11 runs (8 atoms, 128 k-points): 16 to 24 s each on 4 vCPUs (AMD EPYC), summing to 3.5 min.", "r²SCAN single point, 24 runs (16 atoms, 64 k-points): 11 to 24 s each on 16 vCPUs (AMD EPYC), summing to 5.6 min.", "r²SCAN DFPT permittivity and Born charges with their ground state (8 atoms, 5×5×5 k-mesh, further k-points of its own for the field's response): 18 s on 16 vCPUs (Intel Xeon).", "phonopy, phonon spectrum and thermal properties from given force constants (8 atoms): 2 s on 4 vCPUs (AMD EPYC).", "phonopy, phonon density of states from given force constants (8 atoms): 2 s on 4 vCPUs (AMD EPYC).", "phonopy, phonon dispersion from given force constants (8 atoms): 1 s on 4 vCPUs (AMD EPYC).", "Together these used 1.8 vCPU-hours."]}}